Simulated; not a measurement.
{"formula": "ZrTiAu6", "space_group": "C2/m", "property": "magnetic moments under pressure", "method": {"name": "r²SCAN, from cells of slightly less and more volume with the shape and atoms relaxed, at 0 K", "program": "dft", "known_error": "In our tests of r²SCAN on three strongly magnetic metals, the net moment's fall with pressure was within 12% of the measured one in two of them, but three times too small in YFe₂, and in 29 crystals whose d ln m/d ln V was 1 or more, another meta-GGA found no magnetic order in half, and typically differed by a factor of two in the rest."}, "notes": ["The values leave out spin–orbit coupling.", "The remaining notes are on the crystal's structure and ground state.", "r²SCAN can give a metal moments that are too large, or that the real one lacks, and can choose the wrong order."], "values": {"log_moment_slope_with_log_volume": 3.28, "hydrostatic_bulk_modulus_GPa": 156}, "structure": {"cell": {"a": 8.813, "b": 4.293, "c": 8.562, "beta": 119.06}, "sites": [["Zr", "2a", 0, 0, 0], ["Ti", "2c", 0, 0, 0.5], ["Au", "4i", 0.2478, 0, 0.8675], ["Au", "4i", 0.2517, 0, 0.381], ["Au", "4i", 0.4967, 0, 0.2503]], "relaxed_in": "r²SCAN", "starting_structure": "a calculated one from the Alexandria database"}, "ground_state": {"method": "r²SCAN", "program": "dft", "energy_above_hull_meV_per_atom": 79, "magnetic_order": "antiferromagnetic"}, "notes_on_the_results": {"notes": ["With 2% less and more volume (steps of 0.02 in ln V), and the shape and atoms relaxed, in the same magnetic order, the pressure changes by +3.29 and −2.95 GPa, which is a bulk modulus of 156 GPa. Each 1% of volume changes a by 0.32%, b by 0.33% and c by 0.36%, and the angles too.", "The integral of the spin density's size, which is 0.14 μB per atom, changes by −6.59% when squeezed and by +6.54% when stretched, so d ln m/d ln V is 3.28."]}, "run_times": {"this_property": ["r²SCAN relaxation in a fixed cell, 11 runs (16 atoms, 350 k-points, spin-polarised): from 82 s (1 step) to 5.4 min (3 steps) on 16 vCPUs, summing to 34 min."]}}